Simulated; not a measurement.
{"series": "dissociative adsorption, as the site changes (reaction: NH₃(g) → NH₂* + H*; crystal: Si; face: (001)-2×1; cover of the other sites: none)", "what_changes": "the site", "about": "These values are gathered from the members' own records, and the series may have further members that aren't given here. A pair of members is compared in the methods that have both. The methods disagree on it if two put it in opposite orders, each by more than any stated margin, and it's otherwise too close to tell if one is within that margin. Signs are counted likewise. A percentage is null where the mean size is within the margin. Agreement between methods doesn't show that they're right.", "quantities": [{"quantity": "the barrier from the lowest earlier minimum on the surface to the saddle, in eV", "methods_and_checks": ["Plane-wave PAW DFT on slabs in the DFT code, with no zero-point terms. A learned potential proposed the structures, r²SCAN+rVV10 converged them, and any other method is a single point on those. This sort of step missed our check against measurements. Against 3 measured activation energies of hydrides' and HCl's sticking on Si(001) and Ge(001), with zero-point terms added and the lowest of our mechanisms for each, r²SCAN+rVV10 was off by 0.33 eV on average (98% of their mean size), and too low in each. On the same structures the error was 0.26 eV (77%) in HSE06-D3(BJ), 0.21 eV (62%) in rev-vdW-DF2, 0.19 eV (57%) in RPBE. An apparent activation energy of sticking is only a rough measure of the saddle's energy from the gas. RPBE has no dispersion term, so can put a state that dispersion binds, as it does a large adsorbed molecule, far too high. The methods' agreement is therefore also counted without it."], "members": [{"member": "at neighbouring atoms of two dimers in one row (bare Si and bare Si)", "note": "Its own record lists a doubt.", "r²SCAN+rVV10": 0.88, "HSE06-D3(BJ)": 1.05, "rev-vdW-DF2": 0.82, "RPBE": 0.89}, {"member": "at the two atoms of one dimer (bare Si and bare Si)", "r²SCAN+rVV10": 1.0, "HSE06-D3(BJ)": 1.12, "rev-vdW-DF2": 0.96, "RPBE": 0.98}], "agreement": {"margin": 0.03, "all methods but RPBE": {"on_each_member's_sign": {"agree": 2, "disagree": 0}, "on_each_pair's_order": {"agree": 1, "disagree": 0}}, "all methods": {"on_each_member's_sign": {"agree": 2, "disagree": 0}, "on_each_pair's_order": {"agree": 1, "disagree": 0}}, "HSE06-D3(BJ) against r²SCAN+rVV10": {"on_each_member's_sign": {"agree": 2, "disagree": 0}, "on_each_pair's_order": {"agree": 1, "disagree": 0}, "mean_difference": 0.145, "mean_absolute_difference_as_percent_of_the_mean_size": 15.4, "mean_absolute_difference_in_changes_between_members_as_percent_of_their_mean_size": 41.7}, "rev-vdW-DF2 against r²SCAN+rVV10": {"on_each_member's_sign": {"agree": 2, "disagree": 0}, "on_each_pair's_order": {"agree": 1, "disagree": 0}, "mean_difference": -0.05, "mean_absolute_difference_as_percent_of_the_mean_size": 5.3, "mean_absolute_difference_in_changes_between_members_as_percent_of_their_mean_size": 16.7}, "RPBE against r²SCAN+rVV10": {"on_each_member's_sign": {"agree": 2, "disagree": 0}, "on_each_pair's_order": {"agree": 1, "disagree": 0}, "mean_difference": -0.005, "mean_absolute_difference_as_percent_of_the_mean_size": 1.6, "mean_absolute_difference_in_changes_between_members_as_percent_of_their_mean_size": 25.0}}}, {"quantity": "the largest rise on the whole way from the reactants to the products, any desorption included, in eV", "methods_and_checks": ["Plane-wave PAW DFT on slabs in the DFT code, with no zero-point terms. A learned potential proposed the structures, r²SCAN+rVV10 converged them, and any other method is a single point on those. This sort of step missed our check against measurements. Against 3 measured activation energies of hydrides' and HCl's sticking on Si(001) and Ge(001), with zero-point terms added and the lowest of our mechanisms for each, r²SCAN+rVV10 was off by 0.33 eV on average (98% of their mean size), and too low in each. On the same structures the error was 0.26 eV (77%) in HSE06-D3(BJ), 0.21 eV (62%) in rev-vdW-DF2, 0.19 eV (57%) in RPBE. An apparent activation energy of sticking is only a rough measure of the saddle's energy from the gas. RPBE has no dispersion term, so can put a state that dispersion binds, as it does a large adsorbed molecule, far too high. The methods' agreement is therefore also counted without it."], "members": [{"member": "at neighbouring atoms of two dimers in one row (bare Si and bare Si)", "note": "Its own record lists a doubt.", "r²SCAN+rVV10": 0.88, "HSE06-D3(BJ)": 1.05, "rev-vdW-DF2": 0.82, "RPBE": 0.89}, {"member": "at the two atoms of one dimer (bare Si and bare Si)", "r²SCAN+rVV10": 1.0, "HSE06-D3(BJ)": 1.12, "rev-vdW-DF2": 0.96, "RPBE": 0.98}], "agreement": {"margin": 0.03, "all methods but RPBE": {"on_each_member's_sign": {"agree": 2, "disagree": 0}, "on_each_pair's_order": {"agree": 1, "disagree": 0}}, "all methods": {"on_each_member's_sign": {"agree": 2, "disagree": 0}, "on_each_pair's_order": {"agree": 1, "disagree": 0}}, "HSE06-D3(BJ) against r²SCAN+rVV10": {"on_each_member's_sign": {"agree": 2, "disagree": 0}, "on_each_pair's_order": {"agree": 1, "disagree": 0}, "mean_difference": 0.145, "mean_absolute_difference_as_percent_of_the_mean_size": 15.4, "mean_absolute_difference_in_changes_between_members_as_percent_of_their_mean_size": 41.7}, "rev-vdW-DF2 against r²SCAN+rVV10": {"on_each_member's_sign": {"agree": 2, "disagree": 0}, "on_each_pair's_order": {"agree": 1, "disagree": 0}, "mean_difference": -0.05, "mean_absolute_difference_as_percent_of_the_mean_size": 5.3, "mean_absolute_difference_in_changes_between_members_as_percent_of_their_mean_size": 16.7}, "RPBE against r²SCAN+rVV10": {"on_each_member's_sign": {"agree": 2, "disagree": 0}, "on_each_pair's_order": {"agree": 1, "disagree": 0}, "mean_difference": -0.005, "mean_absolute_difference_as_percent_of_the_mean_size": 1.6, "mean_absolute_difference_in_changes_between_members_as_percent_of_their_mean_size": 25.0}}}, {"quantity": "the saddle's energy from the gas, in eV", "methods_and_checks": ["Plane-wave PAW DFT on slabs in the DFT code, with no zero-point terms. A learned potential proposed the structures, r²SCAN+rVV10 converged them, and any other method is a single point on those. This sort of step missed our check against measurements. Against 3 measured activation energies of hydrides' and HCl's sticking on Si(001) and Ge(001), with zero-point terms added and the lowest of our mechanisms for each, r²SCAN+rVV10 was off by 0.33 eV on average (98% of their mean size), and too low in each. On the same structures the error was 0.26 eV (77%) in HSE06-D3(BJ), 0.21 eV (62%) in rev-vdW-DF2, 0.19 eV (57%) in RPBE. An apparent activation energy of sticking is only a rough measure of the saddle's energy from the gas. RPBE has no dispersion term, so can put a state that dispersion binds, as it does a large adsorbed molecule, far too high. The methods' agreement is therefore also counted without it."], "members": [{"member": "at neighbouring atoms of two dimers in one row (bare Si and bare Si)", "note": "Its own record lists a doubt.", "r²SCAN+rVV10": -0.77, "HSE06-D3(BJ)": -0.61, "rev-vdW-DF2": -0.65, "RPBE": -0.2}, {"member": "at the two atoms of one dimer (bare Si and bare Si)", "r²SCAN+rVV10": -0.66, "HSE06-D3(BJ)": -0.53, "rev-vdW-DF2": -0.52, "RPBE": -0.11}], "agreement": {"margin": 0.03, "all methods but RPBE": {"on_each_member's_sign": {"agree": 2, "disagree": 0}, "on_each_pair's_order": {"agree": 1, "disagree": 0}}, "all methods": {"on_each_member's_sign": {"agree": 2, "disagree": 0}, "on_each_pair's_order": {"agree": 1, "disagree": 0}}, "HSE06-D3(BJ) against r²SCAN+rVV10": {"on_each_member's_sign": {"agree": 2, "disagree": 0}, "on_each_pair's_order": {"agree": 1, "disagree": 0}, "mean_difference": 0.145, "mean_absolute_difference_as_percent_of_the_mean_size": 20.3, "mean_absolute_difference_in_changes_between_members_as_percent_of_their_mean_size": 27.3}, "rev-vdW-DF2 against r²SCAN+rVV10": {"on_each_member's_sign": {"agree": 2, "disagree": 0}, "on_each_pair's_order": {"agree": 1, "disagree": 0}, "mean_difference": 0.13, "mean_absolute_difference_as_percent_of_the_mean_size": 18.2, "mean_absolute_difference_in_changes_between_members_as_percent_of_their_mean_size": 18.2}, "RPBE against r²SCAN+rVV10": {"on_each_member's_sign": {"agree": 2, "disagree": 0}, "on_each_pair's_order": {"agree": 1, "disagree": 0}, "mean_difference": 0.56, "mean_absolute_difference_as_percent_of_the_mean_size": 78.3, "mean_absolute_difference_in_changes_between_members_as_percent_of_their_mean_size": 18.2}}}, {"quantity": "the adsorption energy, in eV", "methods_and_checks": ["Plane-wave PAW DFT on slabs in the DFT code, with no zero-point terms. A learned potential proposed the structures, r²SCAN+rVV10 converged them, and any other method is a single point on those. This sort of step missed our check against measurements. Against 3 measured activation energies of hydrides' and HCl's sticking on Si(001) and Ge(001), with zero-point terms added and the lowest of our mechanisms for each, r²SCAN+rVV10 was off by 0.33 eV on average (98% of their mean size), and too low in each. On the same structures the error was 0.26 eV (77%) in HSE06-D3(BJ), 0.21 eV (62%) in rev-vdW-DF2, 0.19 eV (57%) in RPBE. An apparent activation energy of sticking is only a rough measure of the saddle's energy from the gas. RPBE has no dispersion term, so can put a state that dispersion binds, as it does a large adsorbed molecule, far too high. The methods' agreement is therefore also counted without it."], "members": [{"member": "at neighbouring atoms of two dimers in one row (bare Si and bare Si)", "note": "Its own record lists a doubt.", "r²SCAN+rVV10": -1.66, "HSE06-D3(BJ)": -1.65, "rev-vdW-DF2": -1.47, "RPBE": -1.09}, {"member": "at the two atoms of one dimer (bare Si and bare Si)", "r²SCAN+rVV10": -1.66, "HSE06-D3(BJ)": -1.65, "rev-vdW-DF2": -1.48, "RPBE": -1.09}], "agreement": {"margin": 0.03, "all methods but RPBE": {"on_each_member's_sign": {"agree": 2, "disagree": 0}, "on_each_pair's_order": {"agree": 0, "disagree": 0, "too_close_to_tell": 1}}, "all methods": {"on_each_member's_sign": {"agree": 2, "disagree": 0}, "on_each_pair's_order": {"agree": 0, "disagree": 0, "too_close_to_tell": 1}}, "HSE06-D3(BJ) against r²SCAN+rVV10": {"on_each_member's_sign": {"agree": 2, "disagree": 0}, "on_each_pair's_order": {"agree": 0, "disagree": 0, "too_close_to_tell": 1}, "mean_difference": 0.01, "mean_absolute_difference_as_percent_of_the_mean_size": 0.6, "mean_absolute_difference_in_changes_between_members_as_percent_of_their_mean_size": null}, "rev-vdW-DF2 against r²SCAN+rVV10": {"on_each_member's_sign": {"agree": 2, "disagree": 0}, "on_each_pair's_order": {"agree": 0, "disagree": 0, "too_close_to_tell": 1}, "mean_difference": 0.185, "mean_absolute_difference_as_percent_of_the_mean_size": 11.1, "mean_absolute_difference_in_changes_between_members_as_percent_of_their_mean_size": null}, "RPBE against r²SCAN+rVV10": {"on_each_member's_sign": {"agree": 2, "disagree": 0}, "on_each_pair's_order": {"agree": 0, "disagree": 0, "too_close_to_tell": 1}, "mean_difference": 0.57, "mean_absolute_difference_as_percent_of_the_mean_size": 34.3, "mean_absolute_difference_in_changes_between_members_as_percent_of_their_mean_size": null}}}, {"quantity": "the reaction energy, in eV", "methods_and_checks": ["Plane-wave PAW DFT on slabs in the DFT code, with no zero-point terms. A learned potential proposed the structures, r²SCAN+rVV10 converged them, and any other method is a single point on those. This sort of step missed our check against measurements. Against 3 measured activation energies of hydrides' and HCl's sticking on Si(001) and Ge(001), with zero-point terms added and the lowest of our mechanisms for each, r²SCAN+rVV10 was off by 0.33 eV on average (98% of their mean size), and too low in each. On the same structures the error was 0.26 eV (77%) in HSE06-D3(BJ), 0.21 eV (62%) in rev-vdW-DF2, 0.19 eV (57%) in RPBE. An apparent activation energy of sticking is only a rough measure of the saddle's energy from the gas. RPBE has no dispersion term, so can put a state that dispersion binds, as it does a large adsorbed molecule, far too high. The methods' agreement is therefore also counted without it."], "members": [{"member": "at neighbouring atoms of two dimers in one row (bare Si and bare Si)", "note": "Its own record lists a doubt.", "r²SCAN+rVV10": -2.2, "HSE06-D3(BJ)": -2.03, "rev-vdW-DF2": -1.75, "RPBE": -1.38}, {"member": "at the two atoms of one dimer (bare Si and bare Si)", "r²SCAN+rVV10": -2.37, "HSE06-D3(BJ)": -2.25, "rev-vdW-DF2": -2.1, "RPBE": -1.71}], "agreement": {"margin": 0.03, "all methods but RPBE": {"on_each_member's_sign": {"agree": 2, "disagree": 0}, "on_each_pair's_order": {"agree": 1, "disagree": 0}}, "all methods": {"on_each_member's_sign": {"agree": 2, "disagree": 0}, "on_each_pair's_order": {"agree": 1, "disagree": 0}}, "HSE06-D3(BJ) against r²SCAN+rVV10": {"on_each_member's_sign": {"agree": 2, "disagree": 0}, "on_each_pair's_order": {"agree": 1, "disagree": 0}, "mean_difference": 0.145, "mean_absolute_difference_as_percent_of_the_mean_size": 6.3, "mean_absolute_difference_in_changes_between_members_as_percent_of_their_mean_size": 29.4}, "rev-vdW-DF2 against r²SCAN+rVV10": {"on_each_member's_sign": {"agree": 2, "disagree": 0}, "on_each_pair's_order": {"agree": 1, "disagree": 0}, "mean_difference": 0.36, "mean_absolute_difference_as_percent_of_the_mean_size": 15.8, "mean_absolute_difference_in_changes_between_members_as_percent_of_their_mean_size": 105.9}, "RPBE against r²SCAN+rVV10": {"on_each_member's_sign": {"agree": 2, "disagree": 0}, "on_each_pair's_order": {"agree": 1, "disagree": 0}, "mean_difference": 0.74, "mean_absolute_difference_as_percent_of_the_mean_size": 32.4, "mean_absolute_difference_in_changes_between_members_as_percent_of_their_mean_size": 94.1}}}]}